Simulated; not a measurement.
{"formula": "Na2HgAuBr6", "space_group": "P1", "property": "band gap", "method": {"name": "HSE06, without phonons or spin–orbit coupling", "program": "dft", "known_error": "We have no test on such magnets, and in our tests on 44 magnetic insulators of 3d metals HSE06 missed the measured gap by 0.7 eV on average."}, "notes": ["Whether the gap is direct is judged in the zone of the magnetic cell, which is twice as large as the crystal's primitive cell and folds its bands.", "HSE06 with spin–orbit coupling isn't set up here for magnets.", "Spin–orbit coupling, which is left out, may change this gap.", "The remaining notes are on the crystal's structure and ground state.", "r²SCAN+rVV10 can choose the wrong magnetic order, or give one to a crystal that really has none."], "structure": {"cell": {"a": 6.877, "b": 7.128, "c": 7.522, "alpha": 68.42, "beta": 64.76, "gamma": 65.22}, "sites": [["Na", "1a", 0, 0, 0], ["Na", "1a", 0.4607, 0.5268, 0.5152], ["Hg", "1a", 0.1678, 0.1908, 0.4411], ["Au", "1a", 0.6562, 0.6813, 0.959], ["Br", "1a", 0.0158, 0.7868, 0.7247], ["Br", "1a", 0.2805, 0.603, 0.1908], ["Br", "1a", 0.391, 0.1076, 0.6697], ["Br", "1a", 0.5828, 0.9001, 0.2035], ["Br", "1a", 0.7414, 0.4171, 0.7578], ["Br", "1a", 0.9124, 0.2785, 0.2442]], "relaxed_in": "r²SCAN+rVV10", "starting_structure": "a calculated one from the Alexandria database"}, "values": {"band_gap_eV": 1.24, "gap_type": "indirect", "least_direct_gap_eV": 1.3, "band_gap_with_spin_orbit_eV": null, "sizes_of_the_largest_moments_within_atomic_spheres_μB": {"Au": 0.39, "Br": 0.11}}, "ground_state": {"method": "r²SCAN+rVV10", "program": "dft", "energy_above_hull_meV_per_atom": 63, "band_gap_eV": 0.55, "band_gap_with_spin_orbit_eV": 0.53, "magnetic_order": "antiferromagnetic"}, "run_times": {"this_property": ["HSE06 single point with band energies (20 atoms, 18 k-points, bands at 9 k-points, spin-polarised): 3.0 min on 32 vCPUs (Intel Xeon)."]}}